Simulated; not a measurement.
{"formula": "NaAuI6", "space_group": "P-1", "property": "Mössbauer parameters", "of": {"nucleus": "197Au"}, "method": {"name": "r²SCAN+rVV10", "program": "dft", "known_error": "Those of linear gold(I) were 11 to 38% too small, and those of square-planar gold(III) up to 1.9 mm/s off, most of all where the measured one is near zero."}, "notes": ["Spin–orbit coupling is left out, which can move the gradients at and beside Au and I. In our tests it moved some heavy elements' by next to nothing, and Bi's in Bi₂Se₃ by over half.", "The remaining notes are on the crystal's structure and ground state.", "With spin–orbit coupling a gap in r²SCAN+rVV10 is usually too narrow, so it needn't be nearer the real one than the gap without."], "caution": "The crystal's structure or ground state is in some doubt; see the notes after the results.", "structure": {"cell": {"a": 4.526, "b": 7.681, "c": 9.675, "alpha": 91.17, "beta": 105.34, "gamma": 86.86}, "sites": [["Na", "1a", 0, 0, 0], ["Au", "1e", 0.5, 0.5, 0], ["I", "2i", 0.0521, 0.3474, 0.8074], ["I", "2i", 0.3856, 0.1237, 0.5815], ["I", "2i", 0.4123, 0.7798, 0.8321]], "relaxed_in": "r²SCAN+rVV10", "starting_structure": "a guess, made by putting other elements into another crystal's structure, and relaxing or resizing it with learned potentials"}, "values": {"sites": {"Au": {"isomer_shift_mm_per_s": null, "quadrupole_splitting_mm_per_s": 1.09, "Vzz_1e21_V_per_m2": 10.1, "asymmetry": 0.36, "Vzz_axis": "at 89° to its shortest bond (to I)"}}}, "ground_state": {"method": "r²SCAN+rVV10", "program": "dft", "energy_above_hull_meV_per_atom": 22, "magnetic_order": "none"}, "notes_on_the_results": {"notes": ["The parameters are for atoms at rest. Velocities are for the γ ray of 77.3 keV. The splitting has the sign of eQVzz, for the ground level's tabulated quadrupole moment Q of +547 mb (Stone, IAEA, INDC(NDS)-0833, 2021).", "At Au the isomer shift comes out as +0.69 mm/s.", "By Löwdin's projections in the DFT code, Au's d orbitals hold 9.54 electrons, and dxy + dx²−y² − (dxz + dyz)/2 − dz² is −0.36, with z along the axis of Vzz. These counts move charge from anions to cations, so they compare only between sites with like neighbours, and to about 0.03 electron. A positive imbalance makes Vzz more positive, but uneven p orbitals, which aren't counted, often outweigh it.", "The isomer shift is against a source in Pt, from the density at the nucleus by a straight line that is fitted to the measured shifts of 12 sites. It misses those by nearly a fifth of their range, so the shift isn't given as a value.", "The remaining notes are on the crystal's structure and ground state.", "In our tests on compounds of Rh, Ir, Pd, Pt or Au with oxygen or a halogen, so narrow a gap in r²SCAN+rVV10 was typically 45 to 65% narrower than HSE06's, which may itself be too wide."]}, "run_times": {"this_property": ["r²SCAN+rVV10 single point with electric field gradients (8 atoms, 126 k-points): 17 s on 4 vCPUs (AMD EPYC).", "r²SCAN+rVV10 single point (8 atoms, 126 k-points): 26 s on 16 vCPUs (Intel Xeon).", "Together these used 8.1 vCPU-minutes."]}}